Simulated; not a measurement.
{"formula": "TlInS2", "space_group": "P6_3/mmc", "property": "effective masses", "method": {"name": "r²SCAN without spin–orbit coupling or phonons, as the bare bands' conductivity masses, averaged over each edge's carriers at 300 K", "program": "The DFT code and BoltzTraP2 26.3.1", "known_error": "In our tests against HSE06 with spin–orbit coupling, r²SCAN's mean masses were 8% off for the electrons of 12 semiconductors and 13% off for the holes of nine, which were mostly too light."}, "notes": ["A carrier's mass is the harmonic mean over directions.", "The distance to the next band is the least at one k-point, among the states within 0.1 eV of the edge.", "Spin–orbit coupling on its heavy atoms can change the masses markedly.", "The remaining notes are on the crystal's structure and ground state.", "The measured crystal that matches it was made under high pressure, and may be only metastable at normal pressure.", "With spin–orbit coupling a gap in r²SCAN is usually too narrow, so it needn't be nearer the real one than the gap without."], "caution": "The crystal's structure or ground state is in some doubt; see the notes after the results.", "structure": {"cell": {"a": 3.862, "c": 14.964}, "sites": [["Tl", "2c", "1/3", "2/3", 0.25], ["In", "2a", 0, 0, 0], ["S", "4f", "1/3", "2/3", 0.5961]], "relaxed_in": "r²SCAN", "starting_structure": "a measured one from the Crystallography Open Database"}, "values": {"electron_mass_mₑ": 0.32, "electron_masses_by_direction_mₑ": {"in the ab plane": 0.33, "along c": 0.31}, "electron_density_of_states_mass_mₑ": 0.51, "effective_density_of_conduction_states_at_300_K_per_cm3": 9.1e+18, "conduction_bottom_at": "K", "distance_to_the_next_conduction_band_eV": 1.0, "hole_mass_mₑ": 0.42, "hole_masses_by_direction_mₑ": {"in the ab plane": 2.2, "along c": 0.16}, "hole_density_of_states_mass_mₑ": 1.1, "effective_density_of_valence_states_at_300_K_per_cm3": 3e+19, "valence_top_at": "Γ", "distance_to_the_next_valence_band_eV": 0.77}, "ground_state": {"method": "r²SCAN", "program": "dft", "energy_above_hull_meV_per_atom": 0, "magnetic_order": "none"}, "notes_on_the_results": {"notes": ["The remaining notes are on the crystal's structure and ground state.", "Without spin–orbit coupling, a narrow gap in r²SCAN of a compound of Sb, Te, Hg or Tl can be too wide as well as too narrow."]}, "run_times": {"this_property": ["r²SCAN single point with band energies, 3 runs (8 atoms, 192 k-points): from 9 s (bands at 32 k-points) to 22 s (bands at 129 k-points) on 4 vCPUs (AMD EPYC), summing to 47 s.", "r²SCAN single point with band energies, 3 runs (8 atoms, 192 k-points): from 9 s (bands at 194 k-points) to 11 s (bands at 320 k-points) on 16 vCPUs (AMD EPYC), summing to 30 s.", "BoltzTraP2, band interpolation and Boltzmann transport (8 atoms, 4 bands, 443 irreducible k-points): 33 s on 4 vCPUs (AMD EPYC).", "Together these used 13 vCPU-minutes."]}}